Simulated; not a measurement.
{"formula": "La4PtSn8", "space_group": "Pmm2", "property": "Bader charges", "method": {"name": "r²SCAN, with Bader's analysis of the density", "program": "our DFT code", "known_error": "In our tests on over 100 crystals, our DFT code's and VASP's mean charges of an element differed by 0.01 e in the median, and by about 0.3 e at most, in perchlorates, where our DFT code's match a calculation with all the electrons."}, "notes": ["Sites are numbered by element in the order of the structure's list, and are given only where an element's atoms differ by 0.05 e or more.", "A Bader charge is not an oxidation state: in a salt it's usually smaller, and in an alloy it also counts how the atoms share the space.", "Our own script averages the atoms' charges, and gives any maximum of the density on a bond between two like atoms of a non-metal or metalloid to those atoms.", "Electrons between the atoms, as in an electride, count as an atom's unless the density has a maximum there.", "The values leave out spin–orbit coupling."], "values": {"mean_charges_e": {"La": 1.44, "Pt": -1.47, "Sn": -0.53}, "charges_of_unlike_sites_e": {"La1": 1.41, "La2": 1.37, "La3": 1.39, "La4": 1.57, "Sn1": -0.55, "Sn2": -0.64, "Sn3": -0.81, "Sn4": -0.09, "Sn5": -0.73, "Sn6": -0.06, "Sn7": -0.84, "Sn8": -0.56}, "mean_basin_volumes_Å3": {"La": 24.2, "Pt": 26.2, "Sn": 31.2}}, "structure": {"cell": {"a": 4.501, "b": 4.572, "c": 18.126}, "sites": [["La", "1a", 0, 0, 0], ["La", "1b", 0, 0.5, 0.4939], ["La", "1c", 0.5, 0, 0.2069], ["La", "1d", 0.5, 0.5, 0.7092], ["Pt", "1a", 0, 0, 0.7853], ["Sn", "1a", 0, 0, 0.3542], ["Sn", "1a", 0, 0, 0.641], ["Sn", "1b", 0, 0.5, 0.1589], ["Sn", "1b", 0, 0.5, 0.8649], ["Sn", "1c", 0.5, 0, 0.5404], ["Sn", "1c", 0.5, 0, 0.8652], ["Sn", "1d", 0.5, 0.5, 0.0546], ["Sn", "1d", 0.5, 0.5, 0.3465]], "relaxed_in": "r²SCAN", "starting_structure": "a calculated one from the Alexandria database"}, "ground_state": {"method": "r²SCAN", "program": "our DFT code", "energy_above_hull_meV_per_atom": 22, "magnetic_order": "none"}, "run_times": {"this_property": ["Our DFT code, r²SCAN single point with Bader charges (13 atoms, 224 k-points): 29 s on 16 vCPUs (AMD EPYC)."]}}